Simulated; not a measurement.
{"formula": "Ti8VBi2", "space_group": "C2/m", "property": "relaxed structure and formation energy", "method": {"name": "r²SCAN", "program": "dft", "known_error": "On magnetic metals in our tests, it missed measured formation enthalpies by 0.08 eV per atom and volumes by 2% on average. Its competing phases and elements may have used any of our builds. Put on one zero, their energies agreed within 0.13 meV per atom in nine of ten, but about one magnetic run in fifty ended in another state."}, "notes": ["A learned potential took the relaxation's first steps, and DFT finished it. No distortion of lower symmetry was looked for, except any that an order of spins or orbitals brings, so the crystal may be unstable against one.", "The values with spin–orbit coupling rest on a further run, with no atom moved and the spins started along c. All the others leave it out. In our tests on four compounds of Pb, formation energies lay 0.12 eV per atom below measured enthalpies on average without the coupling, and 0.03 below with it.", "The hull is built from a list of measured and predicted phases of these elements, in the same method. Most of those were relaxed by a learned potential and then loosely by DFT, which in a few left the potential's cell as it was.", "In our tests the cohesive energies of 22 transition metals missed by 0.4 eV per atom on average, and a compound carries its elements' errors in proportion.", "Without spin–orbit coupling, which lowers free atoms of Tl, Pb, Bi and Po, the cohesive energy is too high.", "The states at the Fermi level are averaged over about 0.1 eV.", "A label such as Ti1 counts that element's sites, in the structure's order.", "The formation energy is relative to ω-Ti (lower in r²SCAN than its usual form), bcc V and rhombohedral Bi.", "Our list of phases has no other structure of this formula, so none was compared.", "r²SCAN can give a metal moments that are too large, or that the real one lacks, and can choose the wrong order."], "structure": {"cell": {"a": 14.406, "b": 4.81, "c": 6.292, "beta": 112.11}, "sites": [["Ti", "4i", 0.1021, 0, 0.4075], ["Ti", "4i", 0.1374, 0, 0.8763], ["Ti", "4i", 0.3375, 0, 0.8365], ["Ti", "4i", 0.4957, 0, 0.2514], ["V", "2a", 0, 0, 0], ["Bi", "4i", 0.3061, 0, 0.3244]], "relaxed_in": "r²SCAN", "before_relaxation": {"source": "a calculated one from the Alexandria database", "space_group": "C2/m", "cell": {"a": 14.477, "b": 4.776, "c": 6.328, "beta": 112.72}, "sites": [["Ti", "4i", 0.1107, 0, 0.3989], ["Ti", "4i", 0.1352, 0, 0.8694], ["Ti", "4i", 0.338, 0, 0.8404], ["Ti", "4i", 0.4967, 0, 0.2573], ["V", "2a", 0, 0, 0], ["Bi", "4i", 0.3065, 0, 0.3221]]}}, "values": {"formation_energy_eV_per_atom": -0.062, "energy_above_hull_meV_per_atom": 78, "cohesive_energy_eV_per_atom": 4.31, "band_gap_eV": 0.0, "states_at_fermi_level_per_eV_per_atom": 0.62, "unenhanced_sommerfeld_coefficient_mJ_per_K2_per_mol_of_atoms": 1.46, "density_g_per_cm3": 7.0, "volume_Å3_per_atom": 18.36, "magnetic_order": "antiferromagnetic", "kind_of_order_is_decided_in_this_method": true, "net_moment_μB_per_formula_unit": 0.0, "formation_energy_with_spin_orbit_eV_per_atom": -0.038, "band_gap_with_spin_orbit_eV": 0.0, "states_at_fermi_level_with_spin_orbit_per_eV_per_atom": 0.62, "dimensions_of_bonding": 3, "is_polar": false, "nearest_neighbours_Å": {"Ti–V": 2.38, "Ti–Ti": 2.66, "Ti–Bi": 2.94}, "neighbours": {"Ti1": "1 V at 2.43 Å, 9 Ti at 2.80 to 3.56 Å and 3 Bi (2 at 2.95 and 1 at 3.17 Å)", "Ti2": "1 V at 2.38 Å, 7 Ti at 2.80 to 3.23 Å and 3 Bi (1 at 2.95 and 2 at 2.97 Å)", "Ti3": "8 Ti at 2.66 to 3.45 Å, 4 Bi (3 at 3.08 and 1 at 3.27 Å) and 2 V at 3.24 Å", "Ti4": "8 Ti at 2.66 to 3.21 Å, 2 V at 2.89 Å and 2 Bi at 2.94 and 3.09 Å", "V": "12 Ti (4 at 2.38 to 2.43, 4 at 2.89 and 4 at 3.24 Å)", "Bi": "12 Ti at 2.94 to 3.27 Å [distorted anticuboctahedron]"}, "shortest_distances_of_other_pairs_Å": {"Bi–Bi": 4.0}, "lowest_mixture_of_other_formulas": [{"formula": "Ti3Bi", "space_group": "C2/m", "share_of_atoms": 0.727, "formation_energy_eV_per_atom": -0.189, "structure_is_from": "our own calculations"}, {"formula": "TiV2", "space_group": "I4/mmm", "share_of_atoms": 0.136, "formation_energy_eV_per_atom": -0.016, "structure_is_from": "Alexandria"}, {"formula": "Ti", "share_of_atoms": 0.136}], "energy_above_that_mixture_meV_per_atom": 78}, "run_times": {"relaxation_and_ground_state": ["The learned potential PET-OMat, first guess at the structure, which DFT may not use (11 atoms): 10 s on 4 vCPUs (AMD EPYC).", "r²SCAN single point, 2 runs (11 atoms, 48 k-points, spin-polarised): 83 to 95 s each on 4 vCPUs (Intel Xeon).", "r²SCAN single point, 2 runs (11 atoms, spin-polarised, light settings): 15 s (200 k-points) and 19 s (160 k-points) on 16 vCPUs (AMD EPYC).", "r²SCAN relaxation, 4 runs (spin-polarised): from 50 s (11 atoms, 192 k-points, 9 steps) to 98 s (11 atoms, 243 k-points, 8 steps) on 16 vCPUs, summing to 4.8 min.", "r²SCAN single point (11 atoms, 160 k-points, light settings): 17 s on 4 vCPUs (Intel Xeon).", "r²SCAN single point, 40 runs (spin-polarised): from 7 s (11 atoms, 160 k-points, light settings) to 2.0 min (22 atoms, 240 k-points) on 16 vCPUs, summing to 22 min.", "r²SCAN single point with band energies (22 atoms, 240 k-points, bands at 178 k-points, spin-polarised): 85 s on 16 vCPUs (AMD EPYC).", "r²SCAN single point with density of states (22 atoms, 54 k-points, 432-point k-mesh for the density of states, spin-polarised): 68 s on 16 vCPUs (Intel Xeon).", "r²SCAN+SOC single point with density of states (22 atoms, 54 k-points, 432-point k-mesh for the density of states): 2.6 min on 16 vCPUs (AMD EPYC).", "Together these used 9.0 vCPU-hours."]}}